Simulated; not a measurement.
{"series": "Interstitial Ni at the dislocations of GaN", "what_changes": "the dislocation", "about": "These values are gathered from the members' own records, and the series may have further members that aren't given here. A pair of members is compared in the methods that have both. The methods disagree on it if two put it in opposite orders, each by more than any stated margin, and it's otherwise too close to tell if one is within that margin. Signs are counted likewise. A percentage is null where the mean size is within the margin. Agreement between methods doesn't show that they're right.", "quantities": [{"quantity": "the binding energy at the best place found, with the Fermi level at mid-gap unless a note says otherwise, in eV (positive for attraction)", "methods_and_checks": ["Plane-wave PAW DFT, on periodic arrays of dislocations 1 to 4 nm apart. r²SCAN relaxed the structures, and the other methods are single points. This kind of calculation missed its small check against measurements. In Si, r²SCAN binds neutral O 44% and neutral B 90% more strongly than measured, and neutral Au 53% more weakly, though measurements average over sites. A weaker check of sites, mostly against images of nitride alloys, passed with 9 of 10: in eight cases in GaN, AlN and diamond (four from one experiment) r²SCAN puts the solute on the observed side of the core, as its size alone would, and in GaN it picks the dislocation that gathers more Al, but not the one that gathers more Mg. Binding energies in other hosts, and the charge levels, are unchecked."], "members": [{"member": "perfect basal screw dislocation (shuffle set)", "note": "Its charge is +1 at the core and +1 in the perfect crystal.", "r²SCAN": 2.31, "HSE06": 2.14, "dielectric-dependent r²SCAN hybrid": 2.3}, {"member": "threading edge (a-type) dislocation (5/7 ring)", "note": "Its charge is 0 at the core and +1 in the perfect crystal. Its Fermi level is 51% of the way up the gap. Its record lists doubts.", "r²SCAN": 4.2, "HSE06": 3.85, "dielectric-dependent r²SCAN hybrid": 4.22}, {"member": "threading edge (a-type) dislocation (8 ring)", "note": "Its charge is +1 at the core and +1 in the perfect crystal. Its record lists doubts.", "r²SCAN": 4.75, "HSE06": 4.61, "dielectric-dependent r²SCAN hybrid": 4.64}, {"member": "threading screw (c-type) dislocation", "note": "Its charge is +1 at the core and +1 in the perfect crystal.", "r²SCAN": 4.02, "HSE06": 3.45, "dielectric-dependent r²SCAN hybrid": 3.64}, {"member": "threading mixed (a+c) dislocation", "note": "Its charge is 0 at the core and +1 in the perfect crystal. Its record lists doubts.", "r²SCAN": 4.43, "HSE06": 4.08, "dielectric-dependent r²SCAN hybrid": 4.31}], "agreement": {"margin": 0.03, "all methods": {"on_each_member's_sign": {"agree": 5, "disagree": 0}, "on_each_pair's_order": {"agree": 10, "disagree": 0}}, "HSE06 against r²SCAN": {"on_each_member's_sign": {"agree": 5, "disagree": 0}, "on_each_pair's_order": {"agree": 10, "disagree": 0}, "mean_difference": -0.316, "mean_absolute_difference_as_percent_of_the_mean_size": 8.0, "mean_absolute_difference_in_changes_between_members_as_percent_of_their_mean_size": 19.7}, "dielectric-dependent r²SCAN hybrid against r²SCAN": {"on_each_member's_sign": {"agree": 5, "disagree": 0}, "on_each_pair's_order": {"agree": 10, "disagree": 0}, "mean_difference": -0.12, "mean_absolute_difference_as_percent_of_the_mean_size": 3.2, "mean_absolute_difference_in_changes_between_members_as_percent_of_their_mean_size": 17.2}}}]}